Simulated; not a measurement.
{"formula": "MgHf3Ir4", "space_group": "R-3m", "property": "magnetic ground state among collinear orders", "method": {"name": "r²SCAN", "program": "dft", "known_error": "On metals with no moment on V to Ni or in an f shell in our tests, it told rightly whether a magnet has a net moment or is an antiferromagnet in 4 of 7, gave moments to 7 of 18 that have no magnetic order, and made weak magnets' moments several times too large. Its competing phases and elements may have used any of our builds. Put on one zero, their energies agreed within 0.13 meV per atom in nine of ten, but about one magnetic run in fifty ended in another state."}, "notes": ["The moments are spins alone, and a site's is that within a sphere whose radius is about 0.4 of its atom's shortest bond.", "A label such as Ir1 counts that element's sites, in the structure's order.", "The values with spin–orbit coupling rest on a further run, with no atom moved and the spins started along c. All the others leave it out.", "This is the lowest state found from 19 collinear starts. The list's distances and energies, per Ir, are from rougher runs with fewer k-points, on the structure relaxed from parallel spins.", "The magnetic orders were compared without spin–orbit coupling, which is strong on Ir, and can change which is lowest."], "caution": "Some of these results are doubtful; see the notes after them.", "structure": {"cell": {"a": 4.578, "c": 22.417}, "sites": [["Mg", "3a", 0, 0, 0], ["Hf", "3b", 0, 0, 0.5], ["Hf", "6c", 0, 0, 0.2545], ["Ir", "6c", 0, 0, 0.1282], ["Ir", "6c", 0, 0, 0.3782]], "relaxed_in": "r²SCAN", "starting_structure": "a calculated one from the Alexandria database"}, "values": {"magnetic_order": "ferromagnetic", "kind_of_order_is_decided_in_this_method": false, "net_moment_μB_per_formula_unit": 1.33, "magnetisation_T": 0.11, "site_moments_μB": {"Ir1": 0.35, "Ir2": 0.32}, "spin_polarisation_at_fermi_level_percent": -11, "with_spin_orbit": {"sizes_of_spin_moments_μB": {"Ir": 0.34}, "net_spin_moment_μB_per_formula_unit": 1.35}, "without_it_on_the_same_k_points": {"sizes_of_spin_moments_μB": {"Ir": 0.37}, "net_spin_moment_μB_per_formula_unit": 1.47}, "list_of_orders": [{"order": "parallel spins", "energy_meV_per_magnetic_atom": 0}, {"order": "spins opposed in all of the Ir1–Ir1 pairs at 3.16 Å (0.2 μB on only half of the Ir)", "energy_meV_per_magnetic_atom": 3.1}, {"order": "no moments", "energy_meV_per_magnetic_atom": 4.0}]}, "ground_state": {"method": "r²SCAN", "program": "dft", "energy_above_hull_meV_per_atom": 55}, "notes_on_the_results": {"notes": ["By their coarse meshes of k-points, the list's energies can be several meV off.", "The polarisation is averaged over about 0.1 eV, and is negative since it favours the minority spin.", "In a separate calculation of its elastic constants at 0 K, a strain lowered the structure's energy, so it came out mechanically unstable. These values are for it undistorted.", "The magnetic order is undecided, since the lowest states are too close to rank with confidence. The values are for one of them. DFT often gives a metal weak moments that the real one lacks, so this one's may not be real."]}}